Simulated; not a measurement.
{"formula": "WO3", "space_group": "Pm-3m", "property": "band gap under pressure", "method": {"name": "r²SCAN, from cells of slightly less and more volume with the shape and atoms relaxed, at 0 K", "program": "dft", "known_error": "In our tests of r²SCAN on nine mostly stiff crystals without moments, the gap's dE/d ln V was on average 1.0 eV from the measured one and its dE/dP 7 meV per GPa, though a soft crystal's error per GPa can be many times that."}, "notes": ["The slopes leave out spin–orbit coupling, which can change them.", "The remaining notes are on the crystal's structure and ground state.", "With spin–orbit coupling a gap in r²SCAN is usually too narrow, so it needn't be nearer the real one than the gap without."], "caution": "The crystal's structure or ground state is in some doubt; see the notes after the results.", "structure": {"cell": {"a": 3.796}, "sites": [["W", "1a", 0, 0, 0], ["O", "3d", 0.5, 0, 0]], "relaxed_in": "r²SCAN", "starting_structure": "a calculated one from the Materials Project"}, "values": {"gap_slope_with_pressure_meV_per_GPa": 6.8, "gap_slope_with_log_volume_eV": -1.73, "least_direct_gap_slope_with_log_volume_eV": -2.15, "hydrostatic_bulk_modulus_GPa": 256}, "measured": ["Measured on WO3 (P21/c): bulk modulus 27 GPa."], "ground_state": {"method": "r²SCAN", "program": "dft", "energy_above_hull_meV_per_atom": 45, "band_gap_eV": 0.94, "band_gap_with_spin_orbit_eV": 0.75, "magnetic_order": "none"}, "notes_on_the_results": {"notes": ["With 2% less and more volume (steps of 0.02 in ln V), and the shape and atoms relaxed, the pressure changes by +5.35 and −4.90 GPa, which is a bulk modulus of 256 GPa.", "The r²SCAN gap changes by +35 meV when squeezed and by −35 meV when stretched, so dE/d ln V is −1.73 eV and dE/dP is 6.8 meV per GPa.", "The least direct gap changes by +42 meV when squeezed and by −44 meV when stretched, so its dE/d ln V is −2.15 eV and its dE/dP is 8.4 meV per GPa.", "The remaining notes are on the crystal's structure and ground state.", "The crystal lies 45 meV per atom above another structure of this formula, a measured one (COD 2106293) in space group P-1.", "At its size, the gap in r²SCAN is typically 20 to 40% too narrow, by our tests, and can be under half the real one."]}, "run_times": {"this_property": ["r²SCAN relaxation in a fixed cell, 3 runs (4 atoms, 686 k-points, 1 step): 5 s each on 4 vCPUs (AMD EPYC), summing to 15 s.", "r²SCAN single point with band energies, 3 runs (4 atoms, 500 k-points, bands at 36 k-points): 4 to 5 s each on 4 vCPUs (AMD EPYC), summing to 14 s.", "Together these used 1.9 vCPU-minutes."]}}